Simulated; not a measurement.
{"material": "perovskite SrZrO₃ with 1 Sc for Zr and 1 Nb for Zr in 8 formula units, in the lowest arrangement found, stress-free", "wanted": "its permittivity, soft modes and gap, as a capacitor's dielectric", "series": ["perovskite SrMO₃ with 1 Sc for M and 1 Nb for M in 8 formula units, in the lowest arrangement found, stress-free: M changes", "perovskite AZrO₃ with 1 Sc for Zr and 1 Nb for Zr in 8 formula units, in the lowest arrangement found, stress-free: A changes", "perovskite SrZrO₃ with 1 M for Zr and 1 Nb for Zr in 8 formula units, in the lowest arrangement found, stress-free: M changes", "perovskite SrZrO₃ with 1 Sc for Zr and 1 M for Zr in 8 formula units, in the lowest arrangement found, stress-free: M changes", "perovskite SrZrO₃ with 1 Sc for Zr in 8 formula units, made neutral, in the lowest arrangement found, stress-free: what makes it neutral changes"], "method": "Plane-wave PAW DFT in VASP 6.6.1 (a patched build, r10), at 0 K and without spin, in a neutral periodic cell, Sr₈Zr₆ScNbO₂₄. It has a cutoff of 600 eV, mostly the GW potentials, a correction for Pulay stress, and 8 k-points, moved a quarter of a step off Γ. The learned potential PET-MAD relaxed all 3 distinct arrangements of the added and missing atoms. It then searched for distortions from 40 shaken starts, and PBEsol relaxed its lowest 3 minima and went on from the lowest. As the cell repeats, its added Nb and Sc atoms form endless rows of sites under 4 Å apart. Each functional relaxed the atoms and the lattice itself, and went on downhill wherever a vibration at Γ was unstable, alone or with a strain, whose stiffness was taken from the learned potential. So only distortions with this cell's period were tried. Force constants are by central differences: along all 117 directions in PBEsol, and along the soft and polar ones (18 in r²SCAN+rVV10 and 23 in the LDA) in the others, with PBEsol's between the rest. Optical permittivities and Born charges are by perturbation theory, which VASP doesn't have for meta-GGAs. So each permittivity that is labelled r²SCAN+rVV10 has that functional's structure and forces, but PBEsol's optical part and Born charges on that structure. For fields of 1 MV/cm, the atoms are relaxed at fixed strain under the field's forces on their zero-field Born charges, with the symmetry that the field leaves. Gaps are on a finer mesh through Γ. A hybrid's is for the r²SCAN+rVV10 structure, as PBEsol's gap there plus the hybrid's change from it on a coarse mesh. The dielectric-dependent hybrid is PBE0 with its share of exact exchange set to 1 over PBEsol's mean optical permittivity there.", "definitions": "Permittivities are relative and at fixed strain, for one domain with classical ions at 0 K, and have no part from moving walls, hopping defects or carriers. a, b and c are the conventional axes of the ideal perovskite structure, as this cell deforms them. Where it shears them, values along a, b and c are along the three perpendicular directions that lie nearest to them. A mean is a third of the trace. A numerical range is for every force constant being 0.1 eV/Å² stiffer or softer, and a permittivity is given as over a value where a direction that carries a dipole is too flat to resolve. The permittivity between two fields is the change in electric displacement over the change in field, each applied to the relaxed cell. An axis's soft mode is the lowest transverse vibration that gives at least a tenth of the ions' permittivity along it, or else the one that gives most. Where several give about a tenth, a slight change in the forces can change which that is. A negative frequency is an imaginary one. A polar distortion is one that allows a polarisation which the ions on their ideal sites wouldn't, and may be only a dopant's off-centring. Shifts are from the nearest ideal sites, less the anions' mean shift. Their polarisation has no part from the electrons, and includes that of the atoms that move around a dopant or vacancy, which isn't ferroelectricity. Space groups hold within 0.012 Å, and coordinations are Hoppe's effective ones. A cell's framework is the bonds of the cations on Zr's sites, up to 1.3 times each one's mean length. The cell counts as its phase while it keeps most of the ideal framework's bonds, gains few others, and keeps roughly its shape, so it may be tilted, distorted, or rebuilt around a dopant.", "known_errors": ["Against measurements, where the first method is judged by marks that were set beforehand. In these checks alone, a cell with any polar distortion counts as having a 1/ε of 0, since none of the measured crystals is ferroelectric.", "1/ε of zirconates, hafnates, scandates and like perovskites at room temperature, in r²SCAN+rVV10, PBEsol and the LDA: 22 values are off by a mean 10%, 13% and 11%, or with signs −2.5%, −8% and −2.3% (mark 20%). That passes.", "1/ε between undoped oxides or their axes, in r²SCAN+rVV10, PBEsol and the LDA: 20 changes are off by 23%, 24% and 26% of their mean size (mark 50%); the sign is right in 20, 20 and 20 of 20 (mark 80%). That passes. Scored again afterwards, with each polar cell's own permittivity: 20 changes are off by 24%, 26% and 26% of their mean size; the sign is right in 20, 19 and 20 of 20.", "1/ε with doping or alloying, in rutile, perovskites and MgO, where Al in rutile has only a sign, in r²SCAN+rVV10, PBEsol and the LDA: 7 changes are off by 132%, 122% and 136% of their mean size (mark 50%); the sign is right in 8, 5 and 7 of 10 (mark 80%). That misses. Scored again afterwards, with each polar cell's own permittivity: 7 changes are off by 62%, 72% and 63% of their mean size; the sign is right in 8, 6 and 7 of 10.", "The permittivity in a field has no check against measurements for such oxides.", "Undoped oxides' soft modes at room temperature, in r²SCAN+rVV10, PBEsol and the LDA: 11 values are off by a mean 17%, 27% and 15%, or with signs −14%, −27% and −9% (mark 15%). That misses.", "Undoped oxides' lattice constants at room temperature, in r²SCAN+rVV10, PBEsol and the LDA: 12 values are off by a mean 0.2%, 0.3% and 1.2%, or with signs −0.2%, −0.3% and −1.2% (mark 0.5%). That passes.", "Undoped oxides' optical permittivity, which for the first method is PBEsol's on its structure, in r²SCAN+rVV10, PBEsol and the LDA: 7 values are off by a mean 15%, 16% and 15%, or with signs 15%, 16% and 15% (mark 10%). That misses.", "Undoped oxides' gaps, mostly optical ones, in HSE06, the dielectric-dependent hybrid, r²SCAN+rVV10, PBEsol and the LDA: 18 values are off by a mean 8%, 6%, 29%, 42% and 40%, or with signs −2.6%, 3.0%, −29%, −42% and −40% (mark 10%); 11 changes are off by 38%, 20%, 38%, 48% and 43% of their mean size (mark 50%); the sign is right in 10, 11, 10, 9 and 10 of 11 (mark 80%). That passes.", "A ferroelectric cell's permittivity is that of one frozen domain. So a dopant or strain that makes it more polar can lower it here, and yet raise it at room temperature, by bringing the Curie point nearer. No such permittivity has a check against measurements.", "A finer k-mesh moved a soft mode's force constant by up to 0.1 eV/Å² in rutile, anatase and SrTiO₃, which is about 3% of a permittivity of 100, and 30% of one of 1,000. Equivalent axes can differ by as much. Four cases were repeated whole on finer meshes, which moved their gaps by under 1%.", "In the first 63 repeats in Quantum ESPRESSO, with other potentials, PBEsol's 1/ε differed by a median 3%. Soft crystals differed more: KTaO₃'s permittivity was about 330 here and 2,500 there, and BaO's 109 and 75.", "A doped cell is one arrangement, and not an average over them. So the arrangement, and the cell's shape, can decide the sign of a change, and of a trend with the share.", "The learned potential slightly favours polar forms. Of the first 135 cells that were searched again from another seed, two ended lower, by 1 and 4 meV per formula unit. "], "static_permittivity_along_a_b_c": {"r²SCAN+rVV10": [41.3, 36.4, 42.2], "LDA": [36.6, 35.9, 38.0]}, "mean_static_permittivity": {"r²SCAN+rVV10": 40.0, "LDA": 36.8}, "principal_static_permittivities": {"r²SCAN+rVV10": [36.1, 38.7, 45.1], "LDA": [35.2, 35.8, 39.5]}, "optical_permittivity_along_a_b_c": {"LDA": [4.78, 4.73, 4.76]}, "its_share_of_the_ions'_permittivity": {"r²SCAN+rVV10": [0.13], "LDA": [0.2, 0.2, 0.13]}, "gap_eV": {"r²SCAN+rVV10": 3.45, "LDA": 2.98, "HSE06": 4.52, "dielectric-dependent hybrid": 4.92}, "dielectric-dependent_hybrid's_share_of_exact_exchange": 0.21, "space_group": {"r²SCAN+rVV10": "P-1", "PBEsol": "P-1", "LDA": "P-1"}, "a_b_c_A": {"r²SCAN+rVV10": [4.084, 4.078, 4.082], "LDA": [4.041, 4.031, 4.038]}, "angles_deg": {"r²SCAN+rVV10": [90.0, 90.3, 90.0], "LDA": [90.0, 90.5, 90.0]}, "volume_per_formula_unit_A3": {"r²SCAN+rVV10": 68.0, "LDA": 65.77}, "mean_polar_shift_of_Zr_along_a_b_c_A": {"r²SCAN+rVV10": [0.0, 0.0, 0.0], "LDA": [0.0, 0.0, 0.0]}, "mean_angle_at_the_anions_that_join_octahedra_deg": {"r²SCAN+rVV10": 156.8, "LDA": 155.2}, "what_explains_them_in_r²SCAN+rVV10": {"by_element": {"Sr": {"mean_bond_A": 2.678, "shortest_bond_A": 2.496, "coordination": 8.0, "largest_shift_A": 0.21}, "Zr": {"mean_bond_A": 2.093, "shortest_bond_A": 2.069, "coordination": 6.0, "largest_shift_A": 0.0}, "Nb": {"mean_bond_A": 1.998, "shortest_bond_A": 1.972, "coordination": 6.0, "largest_shift_A": 0.0}, "Sc": {"mean_bond_A": 2.103, "shortest_bond_A": 2.08, "coordination": 5.9, "largest_shift_A": 0.0}, "O": {"largest_shift_A": 0.49}}, "framework's_bonds": {"ideal": 48, "lost": 0, "new": 0}, "valence_edge": {"over_the_mean_potential_at_the_oxygen_cores_eV": 121.65, "elements'_shares": {"O": 0.94}}, "conduction_edge": {"over_the_mean_potential_at_the_oxygen_cores_eV": 125.1, "elements'_shares": {"Nb": 0.56, "Zr": 0.29, "O": 0.12}}}, "changes": {"from": "perovskite SrZrO₃, stress-free", "1000 over the mean static permittivity": {"r²SCAN+rVV10": -4.1, "LDA": -3.4, "methods_agree_on_the_sign": "yes"}, "the permittivity between fields of ±1 MV/cm along the most polarisable axis": {"r²SCAN+rVV10": 4.7, "LDA": 1.3, "methods_agree_on_the_sign": "yes"}, "the gap, in eV": {"r²SCAN+rVV10": -0.85, "LDA": -0.82, "HSE06": -0.83, "dielectric-dependent hybrid": -0.85, "methods_agree_on_the_sign": "yes"}}, "r²SCAN+rVV10_structure": {"cell_A": [[8.169, -0.003, -0.023], [-0.003, 8.156, 0.001], [-0.023, 0.001, 8.164]], "fractional_positions": {"Sr": "0.9844 0.9954 0.0080; 0.9947 0.9934 0.5198; 0.0199 0.5062 0.9850; 0.0152 0.5043 0.4858; 0.4848 0.9957 0.0142; 0.4801 0.9938 0.5150; 0.5053 0.5066 0.9802; 0.5156 0.5046 0.4920", "Zr": "0.2500 0.2500 0.2500; 0.2500 0.7500 0.2500; 0.7500 0.2500 0.2500; 0.7500 0.2500 0.7500; 0.7500 0.7500 0.2500; 0.7500 0.7500 0.7500", "Nb": "0.2500 0.2500 0.7500", "Sc": "0.2500 0.7500 0.7500", "O": "0.2824 0.2824 0.9922; 0.0012 0.2944 0.2163; 0.2163 0.0019 0.2090; 0.2176 0.2176 0.5078; 0.0077 0.2187 0.7821; 0.2842 0.0119 0.7744; 0.2843 0.7166 0.0004; 0.9995 0.7072 0.2154; 0.2837 0.4981 0.2910; 0.2157 0.7834 0.4996; 0.9997 0.7813 0.7838; 0.2158 0.4881 0.7256; 0.7177 0.2047 0.9987; 0.4988 0.2056 0.2837; 0.8017 0.0004 0.2813; 0.7823 0.2953 0.5013; 0.4923 0.2813 0.7179; 0.7277 0.0018 0.7004; 0.7160 0.7932 0.0003; 0.5005 0.7928 0.2846; 0.6983 0.4996 0.2187; 0.7840 0.7068 0.4997; 0.5003 0.7187 0.7162; 0.7723 0.4982 0.7996"}}, "run_times": ["a search with the learned potential PET-MAD (40 atoms): 160 s on 16 vCPUs (AMD EPYC).", "PBEsol relaxation in VASP, 4 runs (40 atoms): 325 to 505 s each on 32 vCPUs (AMD EPYC).", "PBEsol forces on displaced atoms in VASP, 8 runs (40 atoms): 1,103 to 2,370 s each on 32 vCPUs (AMD EPYC, Intel Xeon).", "r²SCAN+rVV10 relaxation in VASP (40 atoms): 1,361 s on 32 vCPUs (Intel Xeon).", "PBEsol permittivity and Born charges by perturbation theory in VASP, 2 runs (40 atoms): 1,963 to 2,124 s each on 32 vCPUs (AMD EPYC, Intel Xeon).", "r²SCAN+rVV10 forces on displaced atoms in VASP, 5 runs (40 atoms): 893 to 1,428 s each on 32 vCPUs (AMD EPYC, Intel Xeon).", "r²SCAN+rVV10 relaxation under constant forces in VASP (40 atoms): 1,021 s on 32 vCPUs (Intel Xeon).", "r²SCAN+rVV10 levels on a fine mesh in VASP (40 atoms): 937 s on 32 vCPUs (AMD EPYC).", "PBEsol relaxation under constant forces in VASP (40 atoms): 235 s on 32 vCPUs (Intel Xeon).", "PBEsol levels on a fine mesh in VASP, 2 runs (40 atoms): 394 to 466 s each on 32 vCPUs (AMD EPYC, Intel Xeon).", "LDA relaxation in VASP (40 atoms): 499 s on 32 vCPUs (Intel Xeon).", "LDA forces on displaced atoms in VASP, 5 runs (40 atoms): 344 to 1,114 s each on 32 vCPUs (AMD EPYC, Intel Xeon).", "LDA permittivity and Born charges by perturbation theory in VASP (40 atoms): 2,016 s on 32 vCPUs (AMD EPYC).", "LDA relaxation under constant forces in VASP (40 atoms): 355 s on 32 vCPUs (AMD EPYC).", "LDA levels on a fine mesh in VASP (40 atoms): 656 s on 32 vCPUs (AMD EPYC).", "HSE06 single point in VASP (40 atoms): 792 s on 32 vCPUs (AMD EPYC).", "dielectric-dependent hybrid single point in VASP (40 atoms): 975 s on 32 vCPUs (AMD EPYC)."]}